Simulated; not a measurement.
{"series": "The coherent twin boundary on (1 1 1) in zinc-blende InSb, by normal strain", "what_changes": "the normal strain", "about": "These values are gathered from the members' own records, and the series may have further members that aren't given here. A pair of members is compared in the methods that have both. The methods disagree on it if two put it in opposite orders, each by more than any stated margin, and it's otherwise too close to tell if one is within that margin. Signs are counted likewise. A percentage is null where the mean size is within the margin. Agreement between methods doesn't show that they're right.", "quantities": [{"quantity": "the fault's energy, in mJ/m²", "methods_and_checks": [{"for": ["−3% of normal strain", "+3% of normal strain"], "about": "r²SCAN relaxed a member in the DFT code, with plane waves and PAW, and any other functional is a single point on that structure, scaled to its own volume but for HSE06 and TASK. The strain lies along the normal, with the plane's lattice held. Every functional's energy is at r²SCAN's constant normal stress, and counts the work done against that, which is most of the strain's effect, so their agreement on it says little. Against measured intrinsic, I2 and single Shockley faults in 20 semiconductors, the median error was 10% (6 mJ/m²) in r²SCAN, 11% in HSE06, 18% in PBEsol and 29% in LDA. r²SCAN missed by a factor of 1.7 to 4.6 in ZnO, where it was low, and in GaN, InN, BeO, ZnS and ZnSe, where it was high. Other stackings' energies weren't checked. The effect of strain or of carriers hasn't been checked against measurements."}, {"for": ["none"], "about": "r²SCAN relaxed a member in the DFT code, with plane waves and PAW, and any other functional is a single point on that structure, scaled to its own volume but for HSE06 and TASK. Against measured intrinsic, I2 and single Shockley faults in 20 semiconductors, the median error was 10% (6 mJ/m²) in r²SCAN, 11% in HSE06, 18% in PBEsol and 29% in LDA. r²SCAN missed by a factor of 1.7 to 4.6 in ZnO, where it was low, and in GaN, InN, BeO, ZnS and ZnSe, where it was high. Other stackings' energies weren't checked."}], "members": [{"member": "−3% of normal strain", "r2SCAN": 21.5, "HSE06": 19.5, "PBEsol": 21.0, "LDA": 22.4}, {"member": "none", "note": "In HSE06 the DFT code warned of gap_may_close. That is a numerical caution on a cell with little or no gap, and not a finding.", "r2SCAN": 16.7, "HSE06": 15.5, "PBEsol": 17.0, "LDA": 18.2}, {"member": "+3% of normal strain", "note": "In HSE06 the DFT code warned of gap_may_close. That is a numerical caution on a cell with little or no gap, and not a finding.", "r2SCAN": 13.8, "HSE06": 13.0, "PBEsol": 15.0, "LDA": 16.1}], "agreement": {"margin": 2.0, "all methods": {"on_each_member's_sign": {"agree": 3, "disagree": 0}, "on_each_pair's_order": {"agree": 2, "disagree": 0, "too_close_to_tell": 1}}, "HSE06 against r2SCAN": {"on_each_member's_sign": {"agree": 3, "disagree": 0}, "on_each_pair's_order": {"agree": 3, "disagree": 0}, "mean_difference": -1.33, "mean_absolute_difference_as_percent_of_the_mean_size": 7.7, "mean_absolute_difference_in_changes_between_members_as_percent_of_their_mean_size": 15.6}, "PBEsol against r2SCAN": {"on_each_member's_sign": {"agree": 3, "disagree": 0}, "on_each_pair's_order": {"agree": 2, "disagree": 0, "too_close_to_tell": 1}, "mean_difference": 0.333, "mean_absolute_difference_as_percent_of_the_mean_size": 3.8, "mean_absolute_difference_in_changes_between_members_as_percent_of_their_mean_size": 22.1}, "LDA against r2SCAN": {"on_each_member's_sign": {"agree": 3, "disagree": 0}, "on_each_pair's_order": {"agree": 3, "disagree": 0}, "mean_difference": 1.57, "mean_absolute_difference_as_percent_of_the_mean_size": 9.0, "mean_absolute_difference_in_changes_between_members_as_percent_of_their_mean_size": 18.2}}}, {"quantity": "the narrowing of the gap in the repeated cell, in eV", "methods_and_checks": [{"for": ["−3% of normal strain", "+3% of normal strain"], "about": "Repeating the fault confines an edge that it doesn't bind, which lessens a narrowing or makes it negative. A lone fault has no such part. r²SCAN relaxed a member in the DFT code, with plane waves and PAW, and any other functional is a single point on that structure, scaled to its own volume but for HSE06 and TASK. Against 12 measured falls of an exciton's energy at stacking faults, HSE06's narrowing had a median error of 23% (0.03 eV). It was within 15% for six of seven faults in 4H-SiC and 78% too large for the (4,1) fault, and 31 to 52% too small in GaN, ZnO and GaAs. Other boundaries' levels weren't checked. Cells half as long again moved five narrowings by 0.02 eV (14%) on average, and more than doubled 3C-SiC's, which is polar. The effect of strain or of carriers hasn't been checked against measurements."}, {"for": ["none"], "about": "Repeating the fault confines an edge that it doesn't bind, which lessens a narrowing or makes it negative. A lone fault has no such part. r²SCAN relaxed a member in the DFT code, with plane waves and PAW, and any other functional is a single point on that structure, scaled to its own volume but for HSE06 and TASK. Against 12 measured falls of an exciton's energy at stacking faults, HSE06's narrowing had a median error of 23% (0.03 eV). It was within 15% for six of seven faults in 4H-SiC and 78% too large for the (4,1) fault, and 31 to 52% too small in GaN, ZnO and GaAs. Other boundaries' levels weren't checked. Cells half as long again moved five narrowings by 0.02 eV (14%) on average, and more than doubled 3C-SiC's, which is polar."}], "members": [{"member": "−3% of normal strain", "HSE06": -0.008, "r2SCAN": 0.035, "TASK": -0.006}, {"member": "none", "note": "In HSE06 the DFT code warned of gap_may_close. That is a numerical caution on a cell with little or no gap, and not a finding.", "HSE06": -0.01, "TASK": -0.003}, {"member": "+3% of normal strain", "note": "In HSE06 the DFT code warned of gap_may_close. That is a numerical caution on a cell with little or no gap, and not a finding.", "TASK": -0.007}], "agreement": {"margin": 0.01, "all methods": {"on_each_member's_sign": {"agree": 0, "disagree": 0, "too_close_to_tell": 2}, "on_each_pair's_order": {"agree": 0, "disagree": 0, "too_close_to_tell": 1}}, "HSE06 against TASK": {"on_each_member's_sign": {"agree": 0, "disagree": 0, "too_close_to_tell": 2}, "on_each_pair's_order": {"agree": 0, "disagree": 0, "too_close_to_tell": 1}, "mean_difference": -0.0045, "mean_absolute_difference_as_percent_of_the_mean_size": null, "mean_absolute_difference_in_changes_between_members_as_percent_of_their_mean_size": null}}}]}